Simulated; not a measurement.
{"formula": "CrCo3Ni4", "space_group": "I4/mmm", "property": "relaxed structure and formation energy", "method": {"name": "r²SCAN", "program": "dft", "known_error": "On magnetic metals in our tests, it missed measured formation enthalpies by 0.08 eV per atom and volumes by 2% on average. Its competing phases and elements may have used any of our builds. Put on one zero, their energies agreed within 0.13 meV per atom in nine of ten, but about one magnetic run in fifty ended in another state."}, "notes": ["A learned potential took the relaxation's first steps, and DFT finished it. No distortion of lower symmetry was looked for, except any that an order of spins or orbitals brings, so the crystal may be unstable against one.", "The hull is built from a list of measured and predicted phases of these elements, in the same method. Most of those were relaxed by a learned potential and then loosely by DFT, which in a few left the potential's cell as it was.", "In our tests the cohesive energies of 22 transition metals missed by 0.4 eV per atom on average, and a compound carries its elements' errors in proportion.", "The states at the Fermi level are averaged over about 0.1 eV.", "A label such as Co1 counts that element's sites, in the structure's order.", "The formation energy is relative to antiferromagnetic bcc Cr, ferromagnetic fcc Co (lower in r²SCAN than its usual form) and ferromagnetic fcc Ni.", "Our list of phases has no other structure of this formula, so none was compared.", "r²SCAN puts the magnetic metals Cr, Fe and Co too low in energy beside many of their compounds, so one that has been made can seem unstable, most of all where that element is among its competing phases. In our tests, the formation energies of CoSb, Co₂P, Zr₂Co, HfCo₂, FeGe, FeSi and Cr₃Si lay about 0.1 to 0.2 eV per atom above measured ones, but those of Pt's alloys with Cr or Fe (CrPt₃, FePt, FePt₃ and Fe₃Pt) lay about as far below.", "r²SCAN can give a metal moments that are too large, or that the real one lacks, and can choose the wrong order."], "values": {"formation_energy_eV_per_atom": 0.055, "energy_above_hull_meV_per_atom": 73, "cohesive_energy_eV_per_atom": 4.48, "band_gap_eV": 0.0, "states_at_fermi_level_per_eV_per_atom": 0.76, "unenhanced_sommerfeld_coefficient_mJ_per_K2_per_mol_of_atoms": 1.79, "density_g_per_cm3": 8.91, "volume_Å3_per_atom": 10.8, "magnetic_order": "ferromagnetic", "kind_of_order_is_decided_in_this_method": true, "net_moment_μB_per_formula_unit": 9.45, "dimensions_of_bonding": 3, "is_polar": false, "nearest_neighbours_Å": {"Co–Co": 2.45, "Cr–Co": 2.45, "Ni–Ni": 2.45}, "neighbours": {"Cr": "4 Co at 2.45 Å and 8 Ni at 2.51 Å [cuboctahedron]", "Co1": "4 Cr at 2.45 Å and 8 Ni at 2.51 Å [cuboctahedron]", "Co2": "4 Co at 2.45 Å and 8 Ni (4 at 2.48 and 4 at 2.49 Å) [cuboctahedron]", "Ni": "4 Ni at 2.45 Å, 6 Co (2 at 2.48, 2 at 2.49 and 2 at 2.51 Å) and 2 Cr at 2.51 Å [cuboctahedron]"}, "shortest_distances_of_other_pairs_Å": {"Cr–Cr": 3.46}, "lowest_mixture_of_other_formulas": [{"formula": "CoNi", "space_group": "Pmma", "share_of_atoms": 0.714, "formation_energy_eV_per_atom": -0.024, "structure_is_from": "our own calculations"}, {"formula": "CoNi8", "space_group": "I4/mmm", "share_of_atoms": 0.161, "formation_energy_eV_per_atom": -0.007, "structure_is_from": "Alexandria"}, {"formula": "Cr", "share_of_atoms": 0.125}], "energy_above_that_mixture_meV_per_atom": 73}, "structure": {"cell": {"a": 3.463, "c": 14.409}, "sites": [["Cr", "2a", 0, 0, 0], ["Co", "2b", 0, 0, 0.5], ["Co", "4e", 0, 0, 0.2505], ["Ni", "8g", 0, 0.5, 0.1262]], "relaxed_in": "r²SCAN", "before_relaxation": {"source": "a calculated one from the Alexandria database", "space_group": "I4/mmm", "cell": {"a": 3.475, "c": 14.45}, "sites": [["Cr", "2a", 0, 0, 0], ["Co", "2b", 0, 0, 0.5], ["Co", "4e", 0, 0, 0.2517], ["Ni", "8g", 0, 0.5, 0.1248]]}}, "run_times": {"relaxation_and_ground_state": ["The learned potential PET-OMat, first guess at the structure, which DFT may not use (8 atoms): 16 s on 4 vCPUs (Intel Xeon).", "r²SCAN single point, 21 runs: from 10 s (8 atoms, 100 k-points, spin-polarised) to 47 s (8 atoms, 1,125 k-points, spin-polarised) on 4 vCPUs (AMD EPYC), summing to 6.8 min.", "r²SCAN single point, 5 runs (spin-polarised, light settings): from 11 s (16 atoms, 200 k-points) to 41 s (32 atoms, 128 k-points) on 16 vCPUs (AMD EPYC), summing to 1.9 min.", "r²SCAN relaxation, 4 runs (spin-polarised, 6 steps): from 12 s (8 atoms, 512 k-points) to 97 s (32 atoms, 120 k-points) on 16 vCPUs, summing to 2.8 min.", "r²SCAN single point (16 atoms, 196 k-points, spin-polarised, light settings): 54 s on 4 vCPUs (AMD EPYC).", "r²SCAN single point with band energies (8 atoms, 1,125 k-points, bands at 223 k-points, spin-polarised): 16 s on 16 vCPUs (AMD EPYC).", "Together these used 1.9 vCPU-hours."]}}